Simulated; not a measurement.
{"material": "amorphous Si₅₆B₂₄Sr₂₀ oxide", "family": "silicate glasses and oxynitrides", "design": {"base": "Si", "second": "Sr", "second_percent": 20, "third": "B", "third_percent": 24, "fourth": null, "fourth_percent": 0, "nitrogen": 0}, "nominal_atomic_percent": {"B": 8.96, "O": 62.69, "Si": 20.9, "Sr": 7.46}, "method": "One cell of this glass, which learned potentials quenched from the melt and DFT then relaxed. One cell's values scatter about the glass's. Springs kept the hot anions from pairing. So fast a quench leaves more disorder than a real glass has, and the composition may really crystallise or unmix. VASP then calculated the cells in r²SCAN+rVV10 at one k-point, without spin. A learned potential proposes how the ions follow a strain or a field, and directions in which it slides are pinned. That can leave one cell's modulus a fifth too high. The moduli are Voigt's averages, an upper bound. Neighbours are counted within 1.32 times the cation's usual distance to its three nearest anions, and their means are over the cations. The mean bond length averages each kind of bond's median. The formation energy is from the elements' crystals and molecules, with no correction. The electrons' responses are plain r²SCAN's. The spectrum is of independent electrons on a finer mesh, with the empty bands raised by HSE06's shift. Tauc's line is fitted where α is 30,000 to 200,000 per cm, and no gap is given where it ends well below the cells' lowest transitions. The index is at 633 nm, from ε∞ in a finite field, with that spectrum's dispersion.", "check_against_measurements": {"summary": "Against measurements on dense films and bulk glasses of oxides and oxynitrides, this method's mean error, and its root-mean-square error in a change, were: density 1% low and 5% (45 cases); Young's modulus 18% low and 21% (29 cases); index 1% high and 3% (34 cases); dielectric constant κ 3% low and 37% (76 cases); Tauc gap 13% low and 23% (31 cases, and 1 with no value). Over amorphous materials of all sorts, they were 1% high and 2% for 50 bond lengths, and 1% high and 13% for 53 coordination numbers. No formation energy or thermal conductivity was compared.", "properties": {"density": {"bar": "met", "least_change_taken_as_resolved": "12%"}, "Young's modulus": {"bar": "missed, with an error in a change of 21% (23% among films), against a bar of 11% and 64% for predicting no change", "least_change_taken_as_resolved": "26%"}, "refractive index": {"bar": "missed, with an error in a change of 4.1% among films, against a bar of 3.5% and 19% for predicting no change", "least_change_taken_as_resolved": "7%"}, "dielectric constant κ": {"bar": "missed, with an error in a change of 37% (45% among films), against a bar of 15% and 90% for predicting no change", "least_change_taken_as_resolved": "57%"}, "Tauc gap": {"bar": "missed, with an error in a change of 23%, against a bar of 9% and 39% for predicting no change", "least_change_taken_as_resolved": "26%"}, "mean bond length": {"bar": "missed, with an error in a change of 2.7% among films, against a bar of 2% and 22% for predicting no change", "least_change_taken_as_resolved": "4%"}, "mean coordination number": {"bar": "missed, with an error in a change of 13% (15% among films), against a bar of 10% and 69% for predicting no change", "least_change_taken_as_resolved": "17%"}}}, "atoms_in_the_cell": {"B": 8, "O": 62, "Si": 21, "Sr": 8}, "density_g_per_cm3": 2.875, "youngs_modulus_gpa": 59.539, "mean_coordination": 4.405, "mean_bond_length_angstrom": 1.905, "formation_energy_ev_per_atom": -2.969, "bulk_modulus_gpa": 42.144, "shear_modulus_gpa": 23.542, "failures": [], "structure_from_the_learned_potential": {"cubic_cell_side_angstrom": 11.164, "positions_angstrom": {"B": [[1.398, 2.419, 5.541], [6.1, 4.908, 6.78], [1.605, 3.916, 7.479], [1.31, 6.249, 6.885], [0.747, 10.785, 7.526], [8.137, 7.01, 0.915], [4.184, 3.374, 7.582], [10.395, 6.429, 0.155]], "O": [[9.963, 5.085, 4.768], [1.094, 1.469, 0.513], [3.054, 10.632, 4.288], [5.209, 8.905, 2.484], [1.863, 5.085, 6.569], [4.243, 1.749, 3.808], [1.695, 9.848, 7.846], [0.148, 10.592, 6.307], [8.867, 10.386, 8.696], [0.974, 2.635, 4.326], [5.466, 2.725, 1.678], [2.969, 3.343, 1.964], [9.908, 7.69, 4.285], [2.471, 5.493, 10.259], [4.763, 4.303, 3.686], [9.028, 9.792, 5.684], [7.886, 2.633, 2.688], [4.988, 2.29, 7.849], [0.174, 0.432, 8.454], [7.336, 8.446, 4.215], [9.33, 1.024, 7.042], [3.725, 8.771, 9.413], [9.088, 2.204, 9.048], [5.615, 4.845, 10.144], [3.713, 1.084, 11.161], [7.219, 8.654, 7.702], [6.404, 0.033, 8.001], [2.574, 10.647, 1.655], [9.856, 0.832, 4.503], [7.469, 5.838, 0.704], [0.954, 6.233, 3.68], [1.481, 6.81, 8.156], [3.293, 6.202, 2.317], [3.781, 0.063, 8.473], [7.097, 4.21, 6.273], [1.95, 10.506, 10.318], [2.891, 3.419, 8.03], [10.085, 2.901, 0.185], [6.22, 6.294, 7.082], [0.677, 4.39, 8.583], [2.047, 8.518, 3.121], [10.715, 5.621, 1.106], [0.61, 10.649, 3.325], [4.775, 0.393, 6.013], [3.518, 6.679, 4.607], [8.924, 6.581, 7.427], [0.831, 2.975, 6.715], [11.039, 6.551, 10.058], [7.46, 2.432, 0.047], [9.285, 9.9, 3.071], [7.594, 7.935, 1.763], [9.3, 7.373, 0.269], [4.776, 4.518, 7.081], [5.942, 6.474, 3.305], [7.166, 6.769, 9.435], [10.005, 0.419, 10.473], [10.085, 0.824, 1.809], [8.365, 4.476, 9.841], [6.817, 9.69, 10.162], [2.495, 1.578, 5.85], [0.409, 6.944, 6.092], [6.837, 0.377, 1.488]], "Si": [[7.465, 7.049, 7.841], [4.974, 0.681, 7.593], [4.435, 5.869, 3.478], [2.337, 0.408, 0.313], [10.657, 1.394, 0.398], [8.715, 3.002, 10.423], [6.398, 8.029, 2.938], [9.838, 0.039, 5.907], [2.85, 10.021, 9.033], [2.114, 10.124, 3.108], [3.616, 0.825, 4.969], [2.371, 6.999, 3.438], [10.294, 0.032, 3.183], [7.074, 5.403, 10.32], [10.82, 6.408, 4.696], [7.238, 9.974, 8.665], [6.958, 1.97, 1.59], [4.275, 2.978, 2.767], [8.865, 8.913, 4.324], [1.159, 5.715, 9.429], [9.706, 0.689, 8.717]], "Sr": [[3.799, 3.433, 10.8], [4.231, 6.555, 8.829], [7.641, 4.538, 3.895], [9.559, 3.997, 7.101], [0.696, 3.942, 2.411], [8.508, 10.063, 0.615], [5.03, 10.214, 0.521], [10.501, 8.258, 8.017]]}}, "structure_relaxed_by_dft": {"cubic_cell_side_angstrom": 11.102, "positions_angstrom": {"B": [[1.472, 2.437, 5.501], [6.06, 4.835, 6.627], [1.584, 3.899, 7.488], [1.226, 6.243, 6.891], [0.792, 10.755, 7.461], [7.911, 7.044, 0.924], [4.157, 3.325, 7.544], [10.153, 6.354, 0.254]], "O": [[9.986, 4.997, 4.699], [1.16, 1.457, 0.421], [3.016, 10.683, 4.342], [5.066, 8.915, 2.663], [1.843, 5.102, 6.596], [4.386, 1.709, 3.693], [1.641, 9.72, 7.79], [0.336, 10.793, 6.173], [8.824, 10.327, 8.685], [0.951, 2.495, 4.301], [5.465, 2.736, 1.562], [2.946, 3.318, 1.97], [9.811, 7.589, 4.167], [2.369, 5.453, 10.262], [4.814, 4.286, 3.611], [9.215, 9.703, 5.676], [7.88, 2.606, 2.609], [4.945, 2.254, 7.898], [0.192, 0.398, 8.428], [7.312, 8.53, 4.271], [9.289, 1.004, 7.008], [3.729, 8.62, 9.267], [9.084, 2.239, 8.97], [5.504, 4.744, 10.021], [3.768, 0.994, 11.06], [7.246, 8.585, 7.625], [6.37, 0.008, 8.036], [2.567, 10.593, 1.68], [9.739, 0.887, 4.451], [7.193, 5.9, 0.704], [0.985, 6.207, 3.633], [1.302, 6.779, 8.183], [3.362, 6.25, 2.308], [3.717, 0.003, 8.344], [7.072, 4.163, 6.11], [1.99, 10.339, 10.276], [2.884, 3.453, 8.065], [10.095, 2.94, 0.154], [6.153, 6.228, 6.947], [0.614, 4.332, 8.566], [2.069, 8.512, 3.223], [10.379, 5.571, 1.262], [0.601, 10.606, 3.334], [4.867, 0.434, 5.97], [3.508, 6.59, 4.639], [8.851, 6.459, 7.368], [0.869, 2.953, 6.675], [10.851, 6.427, 10.122], [7.48, 2.301, 11.097], [9.252, 9.877, 3.035], [7.424, 7.992, 1.787], [9.094, 7.35, 0.28], [4.745, 4.413, 6.928], [5.954, 6.506, 3.41], [7.025, 6.697, 9.323], [9.958, 0.452, 10.412], [10.097, 0.88, 1.781], [8.279, 4.489, 9.877], [6.804, 9.517, 10.133], [2.725, 1.835, 5.784], [0.366, 6.934, 6.045], [6.787, 0.325, 1.49]], "Si": [[7.387, 6.959, 7.746], [4.966, 0.659, 7.57], [4.464, 5.853, 3.493], [2.377, 0.35, 0.293], [10.657, 1.43, 0.364], [8.697, 3.004, 10.36], [6.317, 8.087, 3.049], [9.885, 0.103, 5.847], [2.839, 9.874, 8.94], [2.12, 10.118, 3.156], [3.729, 0.908, 4.922], [2.407, 6.984, 3.449], [10.245, 0.087, 3.156], [6.93, 5.368, 10.257], [10.776, 6.366, 4.631], [7.209, 9.87, 8.644], [6.931, 1.922, 1.537], [4.309, 2.972, 2.694], [8.873, 8.89, 4.3], [1.038, 5.656, 9.452], [9.669, 0.696, 8.675]], "Sr": [[3.688, 3.353, 10.705], [4.102, 6.387, 8.673], [7.689, 4.556, 3.743], [9.491, 3.905, 6.973], [0.636, 3.907, 2.459], [8.506, 10.018, 0.6], [5.019, 10.041, 0.563], [10.33, 8.213, 7.998]]}}, "run_times": ["melt and quench on the learned potential PET-MAD-S 1.6 (with VASP's single points, to correct its pressure), 6 runs (99 to 102 atoms): 6,431 to 7,365 s each on 4 vCPUs (AMD EPYC).", "r²SCAN+rVV10 relaxation in VASP, 6 runs (99 to 102 atoms): 413 to 1,001 s each on 16 vCPUs (AMD EPYC).", "r²SCAN response to a field in VASP, 4 runs (99 to 102 atoms): 853 to 1,645 s each on 16 vCPUs (AMD EPYC, Intel Xeon).", "r²SCAN+rVV10 force constants in VASP, 4 runs (99 to 102 atoms): 310 to 491 s each on 16 vCPUs (AMD EPYC, Intel Xeon).", "r²SCAN+rVV10 elastic constants in VASP, 6 runs (99 to 102 atoms): 710 to 1,351 s each on 16 vCPUs (AMD EPYC, Intel Xeon).", "HSE06 levels in VASP, 4 runs (99 to 102 atoms): 139 to 243 s each on 16 vCPUs (AMD EPYC, Intel Xeon).", "r²SCAN optical spectrum in VASP, 4 runs (99 to 102 atoms): 451 to 859 s each on 16 vCPUs (AMD EPYC, Intel Xeon).", "r²SCAN response to a field in VASP (again, by damped steps, as the Born charges had missed their sum rule), 2 runs (99 to 102 atoms): 991 to 1,002 s each on 16 vCPUs (Intel Xeon)."]}